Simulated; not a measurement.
{"formula": "Sc3SeS3", "space_group": "I4_132", "property": "optical response and colour of a metal", "method": {"name": "r²SCAN", "program": "dft", "known_error": "In our tests on 21 metals, its reflectance near 633 nm missed the measured one by 4 percentage points in the median, but by 19 to 28 in copper, TiN and AuAl₂, and in an earlier test by 38 in VN."}, "notes": ["The spectrum is that of independent particles, without local fields or spin–orbit coupling. The free electrons' damping isn't calculated, but taken as 0.1 eV. The transitions between bands are smeared by 0.1 eV, and their lifetimes, which would smooth peaks and dips, are left out.", "A reflectance is a flat surface's at normal incidence, and the colour is that of its mirror reflection in daylight. They and ε are means over polarisations. The film is free-standing and has that mean ε, and the sunlight is AM1.5G. The sphere is far smaller than the wavelength, and a value for a range is a mean over photon energy.", "The lowest plasmon is taken as the first energy at which ε₁ rises through zero with an ε₂ under 2, or under 5 if that zero is sharp. The strongest peak of energy loss can lie far higher."], "structure": {"cell": {"a": 10.58}, "sites": [["Sc", "24g", 0.125, 0.1358, 0.3858], ["Se", "8a", 0.125, 0.125, 0.125], ["S", "24h", 0.125, 0.3694, 0.8806]], "relaxed_in": "r²SCAN", "starting_structure": "a calculated one from the Alexandria database"}, "values": {"unscreened_plasma_energy_of_free_electrons_eV": 2.61, "lowest_plasmon_eV": 1.15, "interband_onset_eV": null, "width_of_clear_window_above_plasmon_eV": 0.62, "reflectance_percent": {"450 nm": 30, "550 nm": 19, "633 nm": 18, "650 nm": 18}, "permittivity_at_633_nm": {"ε1": 6.0, "ε2": 1.5}, "interband_ε2": {"0.5 eV": 8.2, "0.75 eV": 1.6, "1 eV": 0.67, "1.25 eV": 0.65, "1.5 eV": 0.86, "2 eV": 1.5, "3 eV": 8.2, "5 eV": 7.2}, "colour_CIELAB": {"L*": 52, "a*": 5, "b*": -15, "C*": 16}, "sunlight_absorbed_by_an_opaque_piece_percent": 71, "daylight_through_a_10_nm_film_percent": 80, "absorption_of_a_small_sphere_in_water_um2_per_um3": {"400 to 700 nm": 3.8, "700 to 1350 nm": 13}, "mean_interband_ε2_from_800_to_2500_nm": 1.6}, "ground_state": {"method": "r²SCAN", "program": "dft", "energy_above_hull_meV_per_atom": 48, "magnetic_order": "none"}, "notes_on_the_results": {"notes": ["With the transitions between bands, the lowest plasmon lies at 1.15 eV, where the mean ε₁ rises through zero and ε₂, with the free electrons' part, is 1.1.", "Up to 8 eV, the mean ε₂ of the transitions between bands has local peaks of 1.6 at 2.1 eV, 8.8 at 3.1 eV and 7.8 at 5.2 eV. It is already over 1 at 0.3 eV, the lowest energy that is looked at, so no onset is given. But it falls under 1 higher up. Counting only energies below 5 eV, it stays there longest from 0.86 eV, and that stretch ends at 1.77 eV. It stays under 1 from the plasmon up to 1.77 eV, which is a clear window of 0.62 eV.", "Between 0.5 and 5 eV, a small sphere of it in water absorbs with its most prominent peak at 0.98 eV, where its cross-section for each volume is 73 μm² per μm³ and ε is −3.3 + 1.4i. The sphere's plasmon needs ε₁ near −3.5 and a small ε₂.", "The remaining notes are on the crystal's structure and ground state.", "The ground state's Fermi level lies about 1.0 eV above a gap of about 1.3 eV, with 4 electrons between them for every 28 atoms."]}, "run_times": {"this_property": ["r²SCAN single point with independent-particle optics (28 atoms, 5×5×5 k-mesh, 363 bands, k·p interpolation between the k-points): 2.7 min on 4 vCPUs (AMD EPYC)."]}}